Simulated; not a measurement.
{"formula": "Tl2S", "space_group": "R3", "property": "effective masses", "method": {"name": "r²SCAN+rVV10 without spin–orbit coupling or phonons, as the bare bands' conductivity masses, averaged over each edge's carriers at 300 K", "program": "The DFT code and BoltzTraP2 26.3.1", "known_error": "In our tests against HSE06 with spin–orbit coupling, r²SCAN's mean masses were 8% off for the electrons of 12 semiconductors and 13% off for the holes of nine, which were mostly too light."}, "notes": ["A carrier's mass is the harmonic mean over directions.", "The distance to the next band is the least at one k-point, among the states within 0.1 eV of the edge.", "A density-of-states mass gives the effective density of states at 300 K, and can lie under the conductivity mass where a band isn't parabolic.", "Spin–orbit coupling on its heavy atoms can change the masses markedly.", "Coordinates of k are in the reciprocal axes of the conventional cell.", "The remaining notes are on the crystal's structure and ground state.", "Without spin–orbit coupling, a narrow gap in r²SCAN+rVV10 of a compound of Sb, Te, Hg or Tl can be too wide as well as too narrow.", "With spin–orbit coupling a gap in r²SCAN+rVV10 is usually too narrow, so it needn't be nearer the real one than the gap without."], "caution": "The crystal's structure or ground state is in some doubt; see the notes after the results.", "structure": {"cell": {"a": 12.185, "c": 18.175}, "sites": [["Tl", "9b", 0.0758, 0.8754, 0], ["Tl", "9b", 0.0918, 0.5611, 0.9788], ["Tl", "9b", 0.0926, 0.5666, 0.3093], ["Tl", "9b", 0.197, 0.4231, 0.8488], ["Tl", "9b", 0.202, 0.0775, 0.8268], ["Tl", "9b", 0.2041, 0.0809, 0.4933], ["S", "3a", 0, 0, 0.1147], ["S", "3a", 0, 0, 0.3818], ["S", "3a", 0, 0, 0.7142], ["S", "9b", 0.0021, 0.6601, 0.1021], ["S", "9b", 0.0074, 0.3413, 0.7239]], "relaxed_in": "r²SCAN+rVV10", "starting_structure": "a measured one from the Crystallography Open Database"}, "values": {"electron_mass_mₑ": 0.63, "electron_masses_by_direction_mₑ": {"in the ab plane": 0.65, "along c": 0.59}, "electron_density_of_states_mass_mₑ": 3.6, "effective_density_of_conduction_states_at_300_K_per_cm3": 1.7e+20, "conduction_bottom_at": "near k = (0.29, 0.16, 0.63)", "distance_to_the_next_conduction_band_eV": 0.01, "hole_mass_mₑ": 1.6, "hole_masses_by_direction_mₑ": {"in the ab plane": 1.7, "along c": 1.4}, "hole_density_of_states_mass_mₑ": 1.4, "effective_density_of_valence_states_at_300_K_per_cm3": 4e+19, "valence_top_at": "Γ", "distance_to_the_next_valence_band_eV": 0.12}, "ground_state": {"method": "r²SCAN+rVV10", "program": "dft", "energy_above_hull_meV_per_atom": 0, "magnetic_order": "none"}, "notes_on_the_results": {"notes": ["The conduction band comes within 0.02 eV of its bottom at a point near k = (0.15, 0.26, 0.78) too.", "The remaining notes are on the crystal's structure and ground state.", "The ground state's band edges weren't searched for again with spin–orbit coupling, so its gap with that may be too wide."]}, "run_times": {"this_property": ["r²SCAN+rVV10 single point with band energies, 7 runs (27 atoms, 3×3×3 k-mesh): from 7 s (bands at 1 k-point) to 3.3 min (bands at 264 k-points) on 16 vCPUs, summing to 9.6 min.", "BoltzTraP2, band interpolation and Boltzmann transport (27 atoms, 12 bands, 645 irreducible k-points): 12 s on 4 vCPUs (Intel Xeon).", "Together these used 2.6 vCPU-hours."]}}